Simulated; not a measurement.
{"formula": "Ba2Ge3", "space_group": "Imm2", "property": "plasma frequency and Fermi velocity", "method": {"name": "r²SCAN", "program": "The DFT code and BoltzTraP2 26.3.1", "known_error": "In our tests on 28 metals, its plasma frequencies missed the measured ones by 13% in the median and were mostly too high, most of all in the magnets Fe and FeSn, at 1.7 and 2.6 times the measured."}, "notes": ["BoltzTraP2 interpolated the bands from 218 irreducible k-points. The sums over the Fermi surface are at 300 K, without spin–orbit coupling. The plasma frequency is Drude's, unscreened. All electrons are taken to have one mean free path λ, which isn't calculated. Correlations that make electrons heavier are left out."], "values": {"plasma_frequency_eV": 2.91, "rms_fermi_velocity_1e5_m_per_s": 4.86, "resistivity_times_mean_free_path_1e-16_ohm_m2": 29.1, "lowest_plasma_frequency_eV": 1.4, "highest_plasma_frequency_eV": 4.44, "resistivity_times_mean_free_path_along_best_axis_1e-16_ohm_m2": 13.2, "resistivity_times_mean_free_path_along_worst_axis_1e-16_ohm_m2": 104}, "structure": {"cell": {"a": 4.11, "b": 9.523, "c": 8.197}, "sites": [["Ba", "4d", 0, 0.2337, 0], ["Ge", "2a", 0, 0, 0.3345], ["Ge", "2a", 0, 0, 0.6336], ["Ge", "2b", 0, 0.5, 0.3051]], "relaxed_in": "r²SCAN", "starting_structure": "a calculated one from the Materials Project"}, "ground_state": {"method": "r²SCAN", "program": "dft", "energy_above_hull_meV_per_atom": 105, "magnetic_order": "none"}, "notes_on_the_results": {"notes": ["The plasma frequency is 4.44 eV along a, 1.95 along b and 1.40 along c, with a root mean square of 2.91. On their own k-mesh, these sums have 0.44 states per eV and atom at the Fermi level.", "The resistivity times λ is 13.2 × 10⁻¹⁶ Ω m² along a, 57.1 along b and 104 along c, with a harmonic mean of 29.1.", "The remaining notes are on the crystal's structure and ground state.", "Another structure of this formula, one from Alexandria in space group Cmcm, lies 42 meV per atom below the crystal."]}, "run_times": {"this_property": ["r²SCAN single point with band energies, 2 runs (5 atoms, 320 k-points): 21 s (bands at 98 k-points) and 33 s (bands at 218 k-points) on 4 vCPUs (Intel Xeon).", "r²SCAN single point with band energies (5 atoms, 320 k-points, bands at 320 k-points): 17 s on 16 vCPUs (Intel Xeon).", "BoltzTraP2, band interpolation and Boltzmann transport, 2 runs (5 atoms): 2 s (2 bands, 98 irreducible k-points) and 3 s (3 bands, 218 irreducible k-points) on 4 vCPUs (AMD EPYC).", "Together these used 8.5 vCPU-minutes."]}}